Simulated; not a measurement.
{"formula": "BaMn3Fe3O11", "space_group": "Cmcm", "property": "orbital make-up of the electronic states", "method": {"name": "r²SCAN+U (U = 1.7 eV on Mn and 2.5 eV on Fe), with Löwdin's projections of the states", "program": "our DFT code", "known_error": "In our tests on eleven compounds of Cr to Ni, VASP's U, which acts on other orbitals than our DFT code's, gave the d states 1 to 9 points more of the valence edge, in one made the lowest empty state another band's, and moved the d states' centre up by up to 0.4 eV and the anion's p down by up to 0.6 in the five where those were compared, while another choice of orbitals often changes a share by 10 to 60% of itself."}, "notes": ["Our DFT code projects the states on free atoms' orbitals, made orthogonal by Löwdin's method, and our own script averages over energy, so counts and shares are approximate.", "A shell's centre is the mean energy of the middle 80% of its filled states, over all its element's atoms, and its marks are the means around their 10% and 90% points. Its count includes its share of the bonds, so a formally empty shell has one too.", "What a shell has below the lowest energy that is counted, as in the 2s bands of N, O and F, is left out, so its count can be short.", "Energies are from the valence-band top, and states are counted down to −12 eV, or −17 for Ba 5p. A shell may have gaps between its marks, so its centre is a mean and needn't be a level. Weight in a distant band can pull a mark far out, and the centre too.", "The U lowers the filled states of the shell that it acts on and raises the empty ones, so these figures depend on its size.", "The shares of the highest filled and the lowest empty state are means over any states that are degenerate with them. Those within 0.3 eV can differ, since a flatter band nearby can outweigh that state.", "The rest of the states lies in shells that aren't named, such as most elements' outer s, or in no orbital, as between the atoms. Most metals' empty p shells aren't projected on, so their neighbours' counts and shares take in part of that weight.", "The empty d shell of Ba is projected on for the shares, and not for the counts.", "The d shell of Ba is wide enough to take in part of the neighbours' states, so its weight in the filled states can be too high.", "These states are calculated without spin–orbit coupling, which would split Ba 5p.", "The remaining notes are on the crystal's structure and ground state.", "In our tests on oxides, the gap in r²SCAN with a U missed measured ones by 0.5 eV on average, and was about as often too wide as too narrow.", "r²SCAN+U can choose the wrong magnetic order, or give one to a crystal that really has none."], "caution": "The crystal's structure or ground state is in some doubt; see the notes after the results.", "structure": {"cell": {"a": 5.744, "b": 10.237, "c": 13.212}, "sites": [["Ba", "4c", 0, 0.1639, 0.25], ["Mn", "4a", 0, 0, 0], ["Mn", "8d", 0.25, 0.25, 0], ["Fe", "4c", 0, 0.8278, 0.25], ["Fe", "8f", 0, 0.4986, 0.6442], ["O", "4c", 0, 0.646, 0.25], ["O", "8f", 0, 0.1847, 0.5833], ["O", "8f", 0, 0.3209, 0.0779], ["O", "8g", 0.2297, 0.4254, 0.25], ["O", "16h", 0.237, 0.0911, 0.0741]], "relaxed_in": "r²SCAN+U (U = 1.7 eV on Mn and 2.5 eV on Fe)", "starting_structure": "a calculated one from the Materials Project"}, "values": {"filled_shells": {"Ba 5p": {"electrons_per_atom": 5.9, "centre_eV": -11.3, "lower_mark_eV": -11.5, "upper_mark_eV": -9.6}, "Mn 3d": {"electrons_per_atom": 4.8, "centre_eV": -4.68, "lower_mark_eV": -6.9, "upper_mark_eV": -2.1}, "Fe 3d": {"electrons_per_atom": 5.7, "centre_eV": -6.42, "lower_mark_eV": -7.7, "upper_mark_eV": -2.5}, "O 2p": {"electrons_per_atom": 5.1, "centre_eV": -3.81, "lower_mark_eV": -6.7, "upper_mark_eV": -1.6}}, "shares_within_0.3_eV_of_the_valence_band_top_percent": {"O 2p": 51, "Mn 3d": 41, "Fe 3d": 4, "the rest": 4}, "shares_within_0.3_eV_of_the_conduction_band_bottom_percent": {"Mn 3d": 39, "Fe 3d": 29, "O 2p": 25, "the rest": 7}, "shares_of_the_highest_filled_state_percent": {"O 2p": 51, "Mn 3d": 38, "Fe 3d": 7, "the rest": 4}, "shares_of_the_lowest_empty_state_percent": {"Mn 3d": 41, "Fe 3d": 27, "O 2p": 23, "the rest": 10}, "other_spins_edge_below_the_valence_band_top_eV": 1.02, "other_spins_edge_above_the_conduction_band_bottom_eV": 0.51, "top_and_bottom_have_opposite_spins": false}, "ground_state": {"method": "r²SCAN+U", "program": "our DFT code", "energy_above_hull_meV_per_atom": 0, "magnetic_order": "ferrimagnetic"}, "notes_on_the_results": {"notes": ["The highest energy at which Ba 5p holds most of the states is −11.14 eV, and the next band begins 2.80 eV above that.", "The remaining notes are on the crystal's structure and ground state.", "The crystal's relaxation began in space group Cmc2_1 with 36 atoms in the primitive cell, and ended within 0.03 Å of the higher symmetry of space group Cmcm.", "The electrons with a U may settle in several states, and this is the lowest that a search found in this cell."]}, "run_times": {"this_property": ["Our DFT code, r²SCAN+U single point with density of states, 2 runs (36 atoms, 108 k-points, 605-point k-mesh for the density of states, spin-polarised): 6.9 to 7.0 min each on 16 vCPUs (AMD EPYC).", "Of these, the runs added for the analysis of the shells (methods run: r²SCAN+U) used 1.9 vCPU-hours.", "Of these, the runs added for the analysis of the band edges (methods run: r²SCAN+U) used 1.8 vCPU-hours.", "A calculation may also rest on runs that weren't added for it."]}}